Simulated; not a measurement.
{"formula": "YVF5", "space_group": "C2/c", "property": "infrared spectrum", "method": {"name": "r²SCAN+U (U = 1 eV on V), from the harmonic vibrations at Γ and the Born charges, with those charges from Berry phases, and with the electronic permittivity in HSE06", "program": "dft", "known_error": "In our tests of r²SCAN on 200 measured infrared and Raman lines of 41 crystals, half of the frequencies were within 1.6% and nine in ten within 7%, soft ones worst, but no intensity was compared with a measurement; none of those tests was on a magnet."}, "notes": ["In our tests HSE06's electronic permittivity was 5% below the measured one in MnO, and 7 to 25% below PBEsol+U's in four oxides.", "By symmetry, the optical modes are 8Ag + 10Bg, seen in Raman spectra alone; and 10Au + 11Bu, seen in infrared spectra alone.", "Only a few kinds of bond are examined in naming a mode's motion, so it may also stretch others.", "The lines are at their harmonic, transverse frequencies. Stability away from Γ wasn't calculated. Intensities are areas, averaged over directions and for a mole of the formula as it's written. A relative one has the largest as 100, and is null where symmetry forbids the line. Brackets give the direction of the field that is absorbed. Only the main shares of the kinetic energy are given.", "The remaining notes are on the crystal's structure and ground state.", "In our tests on five chlorides and bromides, the gap in r²SCAN with a U was up to 1.5 eV too narrow. We have tested no fluoride, whose gap may be several eV too narrow.", "r²SCAN+U can choose the wrong magnetic order, or give one to a crystal that really has none."], "caution": "The crystal's structure or ground state is in some doubt; see the notes after the results.", "structure": {"cell": {"a": 9.117, "b": 6.698, "c": 7.598, "beta": 114.3}, "sites": [["Y", "4e", 0, 0.45, 0.25], ["V", "4a", 0, 0, 0], ["F", "4e", 0, 0.1168, 0.25], ["F", "8f", 0.0082, 0.314, 0.9648], ["F", "8f", 0.245, 0.0271, 0.627]], "relaxed_in": "r²SCAN+U (U = 1 eV on V)", "starting_structure": "a calculated one from the Alexandria database"}, "values": {"infrared_active_lines": 21, "strongest_line_cm-1": 487, "its_intensity_km_per_mol": 732, "total_intensity_km_per_mol": 2006, "highest_polar_longitudinal_frequency_cm-1": 635, "lines": [{"frequency_cm-1": 48, "symmetry": "Bg", "relative_intensity": null, "raman_active": true, "kinetic_energy": "F 99%"}, {"frequency_cm-1": 64, "symmetry": "Bg", "relative_intensity": null, "raman_active": true, "kinetic_energy": "F 99%"}, {"frequency_cm-1": 85, "symmetry": "Ag", "relative_intensity": null, "raman_active": true, "kinetic_energy": "F 99%"}, {"frequency_cm-1": 113, "symmetry": "Bu (⊥ b)", "relative_intensity": 6, "raman_active": false, "kinetic_energy": "F 61%, Y 25%"}, {"frequency_cm-1": 117, "symmetry": "Au (∥ b)", "relative_intensity": 0, "raman_active": false, "kinetic_energy": "F 94%"}, {"frequency_cm-1": 121, "symmetry": "Bu (⊥ b)", "relative_intensity": 6, "raman_active": false, "kinetic_energy": "F 79%, Y 15%"}, {"frequency_cm-1": 127, "symmetry": "Ag", "relative_intensity": null, "raman_active": true, "kinetic_energy": "F 93%"}, {"frequency_cm-1": 147, "symmetry": "Au (∥ b)", "relative_intensity": 8, "raman_active": false, "kinetic_energy": "F 88%"}, {"frequency_cm-1": 154, "symmetry": "Ag", "relative_intensity": null, "raman_active": true, "kinetic_energy": "Y 60%, F 40%"}, {"frequency_cm-1": 164, "symmetry": "Bg", "relative_intensity": null, "raman_active": true, "kinetic_energy": "F 75%, Y 25%"}, {"frequency_cm-1": 170, "symmetry": "Bu (⊥ b)", "relative_intensity": 2, "raman_active": false, "kinetic_energy": "F 70%, V 27%"}, {"frequency_cm-1": 178, "symmetry": "Ag", "relative_intensity": null, "raman_active": true, "kinetic_energy": "F 79%, Y 21%"}, {"frequency_cm-1": 184, "symmetry": "Bu (⊥ b)", "relative_intensity": 0, "raman_active": false, "kinetic_energy": "F 67%, V 25%"}, {"frequency_cm-1": 187, "symmetry": "Bg", "relative_intensity": null, "raman_active": true, "kinetic_energy": "Y 73%, F 27%"}, {"frequency_cm-1": 199, "symmetry": "Au (∥ b)", "relative_intensity": 0, "raman_active": false, "kinetic_energy": "F 80%, V 19%"}, {"frequency_cm-1": 204, "symmetry": "Bu (⊥ b)", "relative_intensity": 9, "raman_active": false, "kinetic_energy": "F 73%"}, {"frequency_cm-1": 220, "symmetry": "Bg", "relative_intensity": null, "raman_active": true, "kinetic_energy": "F 98%"}, {"frequency_cm-1": 224, "symmetry": "Bu (⊥ b)", "relative_intensity": 10, "raman_active": false, "kinetic_energy": "F 81%"}, {"frequency_cm-1": 236, "symmetry": "Au (∥ b)", "relative_intensity": 2, "raman_active": false, "kinetic_energy": "V 44%, F 43%"}, {"frequency_cm-1": 237, "symmetry": "Bg", "relative_intensity": null, "raman_active": true, "kinetic_energy": "Y 70%, F 30%", "motion": "stretches Y–F"}, {"frequency_cm-1": 259, "symmetry": "Au (∥ b)", "relative_intensity": 4, "raman_active": false, "kinetic_energy": "F 64%, V 36%"}, {"frequency_cm-1": 266, "symmetry": "Ag", "relative_intensity": null, "raman_active": true, "kinetic_energy": "F 100%", "motion": "stretches Y–F"}, {"frequency_cm-1": 267, "symmetry": "Bg", "relative_intensity": null, "raman_active": true, "kinetic_energy": "F 86%", "motion": "stretches Y–F"}, {"frequency_cm-1": 273, "symmetry": "Au (∥ b)", "relative_intensity": 0, "raman_active": false, "kinetic_energy": "V 68%, F 29%"}, {"frequency_cm-1": 284, "symmetry": "Bu (⊥ b)", "relative_intensity": 15, "raman_active": false, "kinetic_energy": "V 51%, F 45%", "motion": "stretches Y–F"}, {"frequency_cm-1": 311, "symmetry": "Bu (⊥ b)", "relative_intensity": 0, "raman_active": false, "kinetic_energy": "V 62%, Y 31%"}, {"frequency_cm-1": 321, "symmetry": "Au (∥ b)", "relative_intensity": 5, "raman_active": false, "kinetic_energy": "V 38%, F 33%, Y 29%", "motion": "stretches Y–F"}, {"frequency_cm-1": 372, "symmetry": "Ag", "relative_intensity": null, "raman_active": true, "kinetic_energy": "F 91%", "motion": "stretches Y–F"}, {"frequency_cm-1": 380, "symmetry": "Bu (⊥ b)", "relative_intensity": 25, "raman_active": false, "kinetic_energy": "F 81%, V 16%", "motion": "stretches V–F and Y–F"}, {"frequency_cm-1": 386, "symmetry": "Au (∥ b)", "relative_intensity": 60, "raman_active": false, "kinetic_energy": "F 61%, V 36%", "motion": "stretches V–F"}, {"frequency_cm-1": 415, "symmetry": "Bg", "relative_intensity": null, "raman_active": true, "kinetic_energy": "F 99%", "motion": "stretches V–F and Y–F"}, {"frequency_cm-1": 434, "symmetry": "Ag", "relative_intensity": null, "raman_active": true, "kinetic_energy": "F 99%", "motion": "stretches V–F and Y–F"}, {"frequency_cm-1": 434, "symmetry": "Au (∥ b)", "relative_intensity": 0, "raman_active": false, "kinetic_energy": "F 81%, V 18%", "motion": "stretches Y–F and V–F"}, {"frequency_cm-1": 476, "symmetry": "Bg", "relative_intensity": null, "raman_active": true, "kinetic_energy": "F 94%", "motion": "stretches V–F and Y–F"}, {"frequency_cm-1": 487, "symmetry": "Bu (⊥ b)", "relative_intensity": 100, "raman_active": false, "kinetic_energy": "F 79%", "motion": "stretches V–F and Y–F"}, {"frequency_cm-1": 508, "symmetry": "Bu (⊥ b)", "relative_intensity": 17, "raman_active": false, "kinetic_energy": "F 77%, V 23%", "motion": "stretches V–F"}, {"frequency_cm-1": 546, "symmetry": "Bg", "relative_intensity": null, "raman_active": true, "kinetic_energy": "F 93%", "motion": "stretches V–F and Y–F"}, {"frequency_cm-1": 547, "symmetry": "Au (∥ b)", "relative_intensity": 1, "raman_active": false, "kinetic_energy": "F 88%", "motion": "stretches V–F and Y–F"}, {"frequency_cm-1": 550, "symmetry": "Ag", "relative_intensity": null, "raman_active": true, "kinetic_energy": "F 100%", "motion": "stretches Y–F and V–F"}]}, "ground_state": {"method": "r²SCAN+U", "program": "dft", "energy_above_hull_meV_per_atom": 69, "magnetic_order": "antiferromagnetic", "kind_of_order_is_decided_in_this_method": false}, "notes_on_the_results": {"notes": ["The Born charges, as means over directions and each element's atoms, are 3.66 for Y, 2.13 for V and −1.16 for F. A line's dipole needn't follow from the mean Born charges, since their principal values run from 1.66 to 2.49 for V and from −2.24 to −0.50 for F.", "The remaining notes are on the crystal's structure and ground state.", "The magnetic order is undecided, since the lowest states are too close to rank with confidence.", "The gap depends on the order: in r²SCAN+U and on the same k-points, another state, with a net moment of 3.0 μB per formula unit, has a gap that is 0.31 eV narrower."]}, "run_times": {"this_property": ["r²SCAN+U finite-difference Γ-point phonons with their ground state (14 atoms, 75 k-points, spin-polarised): 5.0 min on 16 vCPUs (AMD EPYC).", "r²SCAN+U single point with Berry-phase polarisation, 22 runs (14 atoms, 100 k-points, spin-polarised): 10 to 40 s each on 16 vCPUs, summing to 8.3 min.", "HSE06 single point (14 atoms, 30 k-points, spin-polarised): 47 s on 16 vCPUs (Intel Xeon).", "HSE06 DFPT permittivity and Born charges with their ground state (14 atoms, 30 k-points, further k-points of its own for the field's response, spin-polarised): 8.7 min on 32 vCPUs (Intel Xeon).", "Together these used 8.4 vCPU-hours."]}}